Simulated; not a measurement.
{"formula": "CuNiSbS3", "space_group": "P2_12_12_1", "property": "point defect", "of": {"defect": "Cu on Ni's site"}, "method": {"name": "HSE06 supercell at one k-point, with the atoms held where r²SCAN left them after a search in PBEsol, and corrected for its size", "program": "VASP 6.6.1, with our DFT code for the band gap and the permittivities, and pydefect 0.10.1 for the correction", "known_error": "This sort of defect wasn't checked systematically, but donors' levels deeper than 0.1 eV were 0.3 eV from measured ones on average, and anion vacancies' 0.5 eV."}, "notes": ["Charges from +1 to −3 were calculated, in a supercell of 96 atoms whose images lie 12.3 Å apart. There, at one mean-value k-point, away from Γ, VASP relaxed 15 defect structures with PBEsol, and then, with r²SCAN, the best at each charge that the defect held. A relaxation stops, often at its first step in the second functional, once it is predicted to gain under 4 meV more in the first or 8 meV in the second, and that gain is counted. One that runs out of steps may have up to 50 meV left. The size correction (after Kumagai and Oba) uses a static permittivity of 22 to 29 by axis, from our DFT code's perturbation theory with r²SCAN. That functional gives this crystal a direct gap of only 0.50 eV, so the permittivity is a rough one, from a coarse k-mesh that avoids the points of high symmetry.", "Each charge's spin was chosen at a k-point that splits degenerate levels, and in PBEsol unless another came close there, so a higher one may be the true one. Only the nearest neighbours are listed, so longer bonds may be left out.", "The remaining notes are on the crystal's structure and ground state.", "r²SCAN puts Cu's and Ag's filled d levels too high, so such a compound's gap is typically 0.6 to 1.1 eV too narrow, and can close."], "structure": {"cell": {"a": 4.907, "b": 7.44, "c": 12.326}, "sites": [["Cu", "4a", 0.0201, 0.1209, 0.4366], ["Ni", "4a", 0.0081, 0.6291, 0.7488], ["Sb", "4a", 0.0458, 0.1275, 0.1331], ["S", "4a", 0.2146, 0.1253, 0.9094], ["S", "4a", 0.223, 0.6296, 0.9075], ["S", "4a", 0.2191, 0.3768, 0.7045]], "relaxed_in": "r²SCAN", "starting_structure": "a calculated one from the Materials Project"}, "values": {"host_band_gap_eV": 1.42, "stable_charges": [1, 0, -1], "transition_levels": [{"charges": "+1/0", "above_valence_band_eV": 0.14, "below_conduction_band_eV": 1.28}, {"charges": "0/-1", "above_valence_band_eV": 0.97, "below_conduction_band_eV": 0.45}]}, "ground_state": {"method": "r²SCAN", "program": "our DFT code", "energy_above_hull_meV_per_atom": 0, "magnetic_order": "none"}, "notes_on_the_results": {"notes": ["VASP then ran HSE06 on three of the defect's structures and on the perfect cell, with the atoms held. Those are the states that were stable in r²SCAN or might become so, with any other spin that lay lowest in PBEsol but that neither of the two could hold, and the hybrid hasn't tested any other charge. The valence-band top is the perfect cell's highest level, moved by r²SCAN's step from its k-point to the true top, and the gap of 1.4 eV is HSE06's by our DFT code. These values leave out spin–orbit coupling, which narrows the ground state's gap by 0.02 eV.", "As the Fermi level rises through the gap, the defect's charge goes from +1 to 0, then −1. (+1/0) lies 0.14 eV above the valence-band top and 1.28 eV below the conduction-band bottom. (0/−1) lies 0.97 eV above the valence-band top and 0.45 eV below the conduction-band bottom.", "Counting from the valence-band top, the study from r²SCAN's energies, in the same gap, has (+1/0) at 0.59 eV; (0/−1) at 1.00 eV. Not all of that study's levels are settled.", "At a charge of −1, it has 4 S at 2.32 to 2.36 Å, where Ni had 4 S at 2.23 Å. At a charge of 0, with one unpaired electron and 40% of the atoms' spin on one Cu, it has 4 S at 2.31 to 2.34 Å, where Ni had 4 S at 2.23 Å. At a charge of +1, it has 4 S at 2.29 to 2.32 Å, where Ni had 4 S at 2.23 Å.", "Where Cu has a partly filled d or f shell, its levels are less sure, since its structures and spins come from semilocal functionals, and a hybrid too can misplace such a shell. This method has missed carriers that trap themselves on low-spin Co in its oxides, so it may miss one on Ni here, and a level near a band edge may in truth be deeper. Not every starting structure settled in the search for a distortion that traps a hole at a charge of −1, so a lower state at a charge of 0 may have been missed."]}, "run_times": {"this_property": ["Our DFT code, r²SCAN single point (24 atoms, 24 k-points): 29 s on 4 vCPUs (AMD EPYC).", "Our DFT code, HSE06 single point with band energies (24 atoms, 54 k-points, bands at 5 k-points): 7.3 min on 32 vCPUs (AMD EPYC).", "Our DFT code, r²SCAN single point with band energies (24 atoms, 48 k-points, bands at 4 k-points): 46 s on 4 vCPUs (AMD EPYC).", "Our DFT code, r²SCAN DFPT permittivity and Born charges with their ground state (24 atoms, 30 k-points): 20 min on 16 vCPUs (AMD EPYC).", "Our DFT code, r²SCAN DFPT Γ-point phonons with their ground state (24 atoms, 30 k-points): 3.2 h on 16 vCPUs (AMD EPYC).", "pydefect, finite-size charge corrections, 17 runs: 2 to 3 s each on 4 vCPUs (AMD EPYC), summing to 49 s.", "Its runs, timed or not, include those on the perfect crystal, and the semilocal search for the defect's structures."]}}